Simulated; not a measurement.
{"formula": "ZnV3O8", "space_group": "Iba2", "property": "a calculation that gave no result", "of": {"calculation": "a slab", "settings": {"faces": 3, "most_electrons": 3000, "hybrid_electrons": 1650, "states": true, "thickness": 12, "hybrid": true}, "face": "(1 2 1)", "cut": "1 of 2"}, "method": {"name": "a slab, for the crystal as relaxed in r²SCAN+U (U = 1 eV on V)", "program": "dft"}, "notes": ["The remaining notes are on the crystal's structure and ground state.", "r²SCAN+U can choose the wrong magnetic order, or give one to a crystal that really has none.", "A U can give moments to a compound with one d electron that really has none, as it does the metal SrVO₃, and VO₂, whose ions really pair."], "caution": "The crystal's structure or ground state is in some doubt; see the notes after the results.", "structure": {"cell": {"a": 9.831, "b": 14.295, "c": 8.417}, "sites": [["Zn", "8c", 0.1723, 0.1561, 0], ["V", "8c", 0.0561, 0.298, 0.6943], ["V", "8c", 0.1591, 0.1505, 0.3836], ["V", "8c", 0.1677, 0.4777, 0.1891], ["O", "8c", 0.0105, 0.1103, 0.4357], ["O", "8c", 0.018, 0.4203, 0.6838], ["O", "8c", 0.0876, 0.2334, 0.2044], ["O", "8c", 0.1449, 0.2624, 0.5316], ["O", "8c", 0.1509, 0.2732, 0.8566], ["O", "8c", 0.2277, 0.4229, 0.0293], ["O", "8c", 0.2247, 0.0814, 0.1997], ["O", "8c", 0.2173, 0.4199, 0.3454]], "relaxed_in": "r²SCAN+U (U = 1 eV on V)", "starting_structure": "a measured one from the Crystallography Open Database"}, "ground_state": {"method": "r²SCAN+U", "program": "dft", "energy_above_hull_meV_per_atom": 0, "magnetic_order": "ferromagnetic", "kind_of_order_is_decided_in_this_method": false}, "notes_on_the_results": {"notes": ["The slab of (1 2 1) gave no values. A run needed more time or memory than it was given.", "The remaining notes are on the crystal's structure and ground state.", "The magnetic order is undecided, since the lowest states are too close to rank with confidence.", "The gap depends on the order: in r²SCAN+U and on the same k-points, another state, with opposed spins and no net moment, has a gap that is 0.06 eV wider."]}, "run_times": {"this_calculation": ["The learned potential PET-OMat, first guess at the structure, which DFT may not use (48 atoms): 11 s on 4 vCPUs (AMD EPYC).", "The learned potential PET-OMat, screening and relaxations of candidate slabs, 5 runs: from 10 s (at most 96 atoms) to 22 min (at most 200 atoms, 9 faces) on 16 vCPUs (AMD EPYC), summing to 39 min.", "r²SCAN+U relaxation in a fixed cell, 6 runs (spin-polarised): from 1.7 min (48 atoms, 3×3×3 k-mesh, 6 steps) to 4.5 min (144 atoms, 4 k-points, cell with vacuum, 7 steps) on 16 vCPUs (AMD EPYC), summing to 18 min.", "r²SCAN+U single point, 9 runs (spin-polarised): from 30 s (48 atoms, 3×3×3 k-mesh) to 6.0 min (96 atoms, 9 k-points, cell with vacuum) on 16 vCPUs, summing to 21 min.", "r²SCAN+U single point, 2 runs (240 atoms, 6 k-points, spin-polarised, cell with vacuum): 10 to 16 min each on 32 vCPUs (AMD EPYC).", "r²SCAN+U single point with band energies, 3 runs (spin-polarised): from 19 s (48 atoms, 16 k-points, bands at 1 k-point) to 9.8 min (144 atoms, 9 k-points, bands at 17 k-points, cell with vacuum) on 16 vCPUs (AMD EPYC), summing to 19 min.", "HSE06 single point with band energies (48 atoms, 16 k-points, bands at 1 k-point, spin-polarised): 2.1 min on 32 vCPUs (AMD EPYC).", "HSE06 single point (96 atoms, 4 k-points, spin-polarised, cell with vacuum): 1.7 h on 32 vCPUs (AMD EPYC).", "HSE06 single point, unfinished (96 atoms, 4 k-points, spin-polarised, cell with vacuum): 20 h on 32 vCPUs (AMD EPYC).", "r²SCAN+U single point, out of memory, 2 runs (240 atoms, 30 k-points, spin-polarised, cell with vacuum): 30 to 59 s each on 32 vCPUs (Intel Xeon).", "Together these used 735 vCPU-hours."]}}